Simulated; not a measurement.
{"formula": "Ba4AuZn2", "space_group": "Cmcm", "property": "relaxed structure and formation energy", "method": {"name": "r²SCAN", "program": "dft", "known_error": "On alloys and other crystals with few anions or none in our tests, it missed measured formation enthalpies by 0.05 eV per atom and volumes by 1.5% on average. Its competing phases and elements may have used any of our builds. Put on one zero, their energies agreed within 0.13 meV per atom in nine of ten, but about one magnetic run in fifty ended in another state."}, "notes": ["The values with spin–orbit coupling rest on a further run, with no atom moved and the spins started along c. All the others leave it out.", "The hull is built from a list of measured and predicted phases of these elements, in the same method. Most of those were relaxed by a learned potential and then loosely by DFT, which in a few left the potential's cell as it was.", "In our tests the cohesive energies of 22 transition metals missed by 0.4 eV per atom on average, and a compound carries its elements' errors in proportion.", "The states at the Fermi level are averaged over about 0.1 eV.", "A label such as Ba1 counts that element's sites, in the structure's order.", "The formation energy is relative to bcc Ba, fcc Au and hcp Zn.", "Our list of phases has no other structure of this formula, so none was compared.", "r²SCAN can give a metal moments that are too large, or that the real one lacks, and can choose the wrong order."], "caution": "Some of these results are doubtful; see the notes after them.", "values": {"formation_energy_eV_per_atom": -0.295, "energy_above_hull_meV_per_atom": 54, "cohesive_energy_eV_per_atom": 2.37, "band_gap_eV": 0.0, "states_at_fermi_level_per_eV_per_atom": 0.89, "unenhanced_sommerfeld_coefficient_mJ_per_K2_per_mol_of_atoms": 2.09, "density_g_per_cm3": 4.85, "volume_Å3_per_atom": 42.93, "magnetic_order": "ferromagnetic", "kind_of_order_is_decided_in_this_method": false, "net_moment_μB_per_formula_unit": 0.2, "formation_energy_with_spin_orbit_eV_per_atom": -0.294, "band_gap_with_spin_orbit_eV": 0.0, "states_at_fermi_level_with_spin_orbit_per_eV_per_atom": 0.88, "dimensions_of_bonding": 3, "is_polar": false, "nearest_neighbours_Å": {"Zn–Zn": 2.49, "Ba–Zn": 3.34, "Ba–Au": 3.36}, "neighbours": {"Ba1": "6 Zn (2 at 3.53 and 4 at 3.54 Å) and 4 Ba (2 at 4.44 and 2 at 4.46 Å)", "Ba2": "3 Au (2 at 3.49 and 1 at 3.55 Å) and 8 Ba (2 at 4.09, 4 at 4.44 and 2 at 4.46 Å)", "Ba3": "3 Zn (1 at 3.34 and 2 at 3.46 Å), 2 Au at 3.36 Å and 6 Ba (1 at 4.09, 3 at 4.44 and 2 at 4.46 Å)", "Au": "7 Ba (4 at 3.36, 2 at 3.49 and 1 at 3.55 Å)", "Zn": "2 Zn at 2.49 Å (128° apart) and 6 Ba at 3.34 to 3.54 Å"}, "lowest_mixture_of_other_formulas": [{"formula": "Ba2Au", "space_group": "Fd-3m", "share_of_atoms": 0.429, "formation_energy_eV_per_atom": -0.562, "structure_is_from": "Alexandria"}, {"formula": "Ba2Zn3", "space_group": "Immm", "share_of_atoms": 0.357, "formation_energy_eV_per_atom": -0.215, "structure_is_from": "Alexandria"}, {"formula": "Ba2Zn", "space_group": "I4/mmm", "share_of_atoms": 0.214, "formation_energy_eV_per_atom": -0.149, "structure_is_from": "the Materials Project"}], "energy_above_that_mixture_meV_per_atom": 54}, "structure": {"cell": {"a": 4.462, "b": 12.471, "c": 21.6}, "sites": [["Ba", "4a", 0, 0, 0], ["Ba", "4c", 0, 0.4708, 0.25], ["Ba", "8f", 0, 0.266, 0.6369], ["Au", "4c", 0, 0.186, 0.25], ["Zn", "8f", 0, 0.2817, 0.0175]], "relaxed_in": "r²SCAN", "before_relaxation": {"source": "a calculated one from the Alexandria database", "space_group": "Cmcm", "cell": {"a": 4.562, "b": 12.43, "c": 21.417}, "sites": [["Ba", "4a", 0, 0, 0], ["Ba", "4c", 0, 0.4534, 0.25], ["Ba", "8f", 0, 0.2773, 0.6365], ["Au", "4c", 0, 0.1658, 0.25], ["Zn", "8f", 0, 0.2828, 0.02]]}}, "notes_on_the_results": {"notes": ["DFT reaches this structure both by itself and after a learned potential has taken the relaxation's first steps. No distortion of lower symmetry was looked for, except any that an order of spins or orbitals brings, so the crystal may be unstable against one.", "The magnetic order is undecided, since no order with opposed spins was tried."]}, "run_times": {"relaxation_and_ground_state": ["The learned potential PET-MAD, first guess at the structure, which DFT may not use (14 atoms): 10 s on 4 vCPUs (Intel Xeon).", "r²SCAN single point, 3 runs (14 atoms): from 16 s (54 k-points, light settings) to 90 s (20 k-points, spin-polarised) on 4 vCPUs (AMD EPYC), summing to 2.6 min.", "r²SCAN single point, 2 runs (14 atoms, 54 k-points, spin-polarised, light settings): 19 to 23 s each on 16 vCPUs (AMD EPYC).", "r²SCAN relaxation, 5 runs (14 atoms): from 21 s (160 k-points, 5 steps) to 2.1 min (96 k-points, spin-polarised, 9 steps) on 16 vCPUs, summing to 4.7 min.", "r²SCAN single point with band energies (14 atoms, 160 k-points, bands at 114 k-points, spin-polarised): 77 s on 16 vCPUs (AMD EPYC).", "r²SCAN single point with density of states (14 atoms, 54 k-points, 432-point k-mesh for the density of states, spin-polarised): 54 s on 16 vCPUs (AMD EPYC).", "r²SCAN+SOC single point with density of states (14 atoms, 54 k-points, 432-point k-mesh for the density of states): 2.3 min on 16 vCPUs (AMD EPYC).", "Together these used 2.8 vCPU-hours."]}}